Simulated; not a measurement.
{"formula": "WO2(TeO3)", "space_group": "Cc", "property": "Seebeck coefficient against doping and temperature", "of": {"carriers": "electrons"}, "method": {"name": "Boltzmann equation at a constant relaxation time, on r²SCAN's bands with spin–orbit coupling", "program": "The DFT code and BoltzTraP2 26.3.1", "known_error": "In our only tests with gaps over 1 eV in r²SCAN, on three oxides and TiCoSb, whose gaps reach 2.2 eV, it fell short of all 14 measured coefficients, typically by a third."}, "notes": ["BoltzTraP2 interpolated the bands from 311 k-points that symmetry leaves distinct, and misses further points near the edges by about 1 meV.", "Each mass is that of one parabolic band with as many electrons and the same conductivity or Seebeck coefficient.", "While one sign of carrier conducts, the coefficient depends on how the relaxation time changes with energy, and not on its length. The second set of values has scattering in proportion to the density of states, which in doped crystals missed measurements by more, nearly always falling short, and sometimes had the wrong sign.", "Doping only moves the Fermi level in the static crystal's bands, which is crude at 10²¹ per cm³. Phonon drag and polarons are left out, and whether the crystal can be so doped or so heated isn't calculated.", "The remaining notes are on the crystal's structure and ground state.", "The gap in r²SCAN is typically 20 to 30% too narrow, by our tests."], "caution": "Some of these results are doubtful; see the notes after them.", "structure": {"cell": {"a": 8.432, "b": 6.628, "c": 7.568, "beta": 110.94}, "sites": [["W", "4a", 0, 0.0067, 0], ["Te", "4a", 0.0165, 0.4672, 0.7432], ["O", "4a", 0.0249, 0.2836, 0.5506], ["O", "4a", 0.2176, 0.0424, 0.0532], ["O", "4a", 0.2494, 0.446, 0.8841], ["O", "4a", 0.4468, 0.2216, 0.3912], ["O", "4a", 0.4859, 0.4298, 0.7228]], "relaxed_in": "r²SCAN", "starting_structure": "a calculated one from the Alexandria database"}, "values": {"net_doping_per_cm3": [1e+18, 1e+19, 1e+20, 1e+21], "seebeck_coefficient_microvolt_per_K": {"300 K": [-685, -488, -302, -145], "600 K": [-780, -582, -384, -189], "900 K": [-805, -607, -408, -208]}, "seebeck_coefficient_with_scattering_by_density_of_states_microvolt_per_K": {"300 K": [-551, -354, -174, -110], "600 K": [-728, -530, -339, -188], "900 K": [-797, -599, -402, -217]}, "seebeck_coefficient_by_axis_microvolt_per_K": {"best conducting": {"300 K": [-708, -511, -323, -153], "600 K": [-789, -590, -392, -194], "900 K": [-808, -610, -411, -209]}, "second": {"300 K": [-618, -420, -235, -100], "600 K": [-740, -542, -347, -170], "900 K": [-797, -599, -402, -213]}, "third": {"300 K": [-621, -424, -240, -92], "600 K": [-716, -518, -321, -130], "900 K": [-750, -552, -354, -156]}}, "conductivity_over_relaxation_time_1e18_per_ohm_m_s": {"300 K": [0.012, 0.12, 1.2, 11], "600 K": [0.011, 0.11, 1.1, 10], "900 K": [0.01, 0.1, 0.99, 9.7]}, "conductivity_over_relaxation_time_by_axis_1e18_per_ohm_m_s": {"best conducting": {"300 K": [0.027, 0.27, 2.7, 27], "600 K": [0.027, 0.27, 2.7, 27], "900 K": [0.026, 0.26, 2.6, 26]}, "second": {"300 K": [0.0064, 0.063, 0.56, 3.2], "600 K": [0.0035, 0.035, 0.34, 2.8], "900 K": [0.0029, 0.029, 0.29, 2.7]}, "third": {"300 K": [0.003, 0.029, 0.26, 1.6], "600 K": [0.0015, 0.015, 0.15, 1.1], "900 K": [0.0011, 0.011, 0.11, 0.9]}}, "fermi_level_above_the_conduction_band_bottom_eV": {"300 K": [-0.12, -0.06, 0.0, 0.08], "600 K": [-0.33, -0.21, -0.09, 0.05], "900 K": [-0.54, -0.37, -0.18, 0.01]}, "conductivity_mass_in_electron_masses": {"300 K": [2.3, 2.3, 2.4, 2.7], "600 K": [2.7, 2.7, 2.7, 2.8], "900 K": [2.8, 2.8, 2.8, 2.9]}, "seebeck_mass_in_electron_masses": {"300 K": [4.4, 4.4, 4.8, 5.8], "600 K": [4.6, 4.6, 4.6, 4.4], "900 K": [3.7, 3.7, 3.7, 3.4]}, "highest_power_factor_over_relaxation_time_1e10_W_per_m_K2_s": {"300 K": 22, "600 K": 36, "900 K": 42}, "doping_at_that_power_factor_per_cm3": {"300 K": 9e+20, "600 K": 1e+21, "900 K": 1e+21}, "seebeck_coefficient_at_that_power_factor_microvolt_per_K": {"300 K": -150, "600 K": -189, "900 K": -208}, "gap_of_these_bands_eV": 2.7}, "ground_state": {"method": "r²SCAN", "program": "dft", "energy_above_hull_meV_per_atom": 47, "magnetic_order": "none"}, "notes_on_the_results": {"notes": ["The bands have a gap of 2.70 eV, against a gap of 2.74 eV without spin–orbit coupling.", "Within 0.3 eV of their bottom, the conduction bands have minima at the zone-boundary point k = (1, 0, 0) (one valley) and at the zone-boundary point k = (0.5, 0.5, 0) (2 valleys, in one spin–orbit branch, 0.07 eV higher). Here k is in the reciprocal axes of the conventional cell. Valleys with a barrier of under 15 meV between them count as one. Where the coupling parts the spins, a valley that is named for a point may lie beside it.", "The values without an axis are for grains of all orientations side by side. In so low a symmetry the axes are the conductivity's principal ones, which are found anew at each doping and temperature. It can conduct under 5% as well along the third as it does at best, so the coefficient there is of little use.", "The highest power factor is sought among the dopings of 10¹⁷ to 10²¹ per cm³ that give the coefficient the carriers' own sign, and leave the Fermi level within 0.5 eV of the gap. At 600 and 900 K it is still rising at one of those limits."]}, "run_times": {"this_property": ["r²SCAN+SOC single point with band energies, 3 runs (14 atoms, 48 k-points): from 18 s (bands at 7 k-points) to 54 s (bands at 284 k-points) on 16 vCPUs, summing to 1.9 min.", "BoltzTraP2, band interpolation and Boltzmann transport (14 atoms, 24 bands, 311 irreducible k-points): 9 s on 4 vCPUs (AMD EPYC).", "BoltzTraP2, band interpolation and search for valleys (14 atoms, 24 bands, 311 irreducible k-points): 3 s on 4 vCPUs (AMD EPYC).", "Together these used 30 vCPU-minutes."]}}